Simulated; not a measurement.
{"property": "capture of carriers at a defect's level", "host": "α-quartz SiO₂", "formula": "SiO2", "space_group": "P3_221", "defect": "As on a site of Si next to an interstitial F", "symbol": "As_Si–F_i", "level": "(-1/-2)", "method": "Every value is calculated by DFT, and not measured, in our plane-wave PAW DFT code. Each is under its method's name: the screened hybrid HSE06; DD-r²SCAN, which is r²SCAN with a share of 1/ε∞ = 0.417 of unscreened exact exchange; the middle-range hybrid HISS; or plain r²SCAN, whose gap is too narrow. The cell has 144 sites, on r²SCAN's lattice, with one mean-value k-point and smooth cutoffs centred on 510 eV (HSE06 and HISS) and 570 eV (DD-r²SCAN and r²SCAN). Each charge's start came from a search of many sites, shapes and spins in r²SCAN and HSE06, on an earlier build. HSE06 relaxed those starts. To find two states that a downhill path joins, one charge's structure is then given the other charge and relaxed. Each method relaxed both states at those spins, and followed each along the line through the minima, with closed shells kept unpolarised. Lower electronic states were searched for at both minima's structures, and not at the other points. The points take a looser SCF tolerance than the default, which moved a test's energy by under 0.2 meV. Where the carrier leaves its orbital on the defect, the difference of the two curves is extended as a straight line. Levels have Kumagai and Oba's correction (Phys. Rev. B 89, 195205), and count from that method's own band edges. The ions beyond the cell are added, as a second vibration that a point charge displaces, to the relaxation energies, Huang–Rhys factors, light, barriers and cross-sections. Cross-sections follow Alkauskas, Yan and Van de Walle (Phys. Rev. B 90, 075202), on each method's anharmonic curves. All take HSE06's electron–phonon coupling with the bands within 26 meV of the edge, uncorrected for the cell's charge, and a point charge's Sommerfeld factor at HSE06's harmonic mean mass. That analysis is by our own code. There is no spin–orbit coupling, dispersion term, vibrational entropy or narrowing of the gap by vibrations.", "lab_check": {"result": "This kind missed most of the marks that were set before it was compared with measurements. Only its levels passed. The figures are HSE06's, mostly for Si, Ge and GaN, and no gate oxide or silicon nitride was checked.", "levels": "Passed in HSE06 and DD-r²SCAN, and missed in the other two. 55 of 57 were found, and missed by 0.13 eV on average (10% of the gap), and by up to 0.67. DD-r²SCAN's missed by 0.13, HISS's by 0.18 and r²SCAN's by 0.28. Differences within a host missed by 0.14 eV, which is 90% of their mean size, though those over 0.2 eV had the right sign in 93% of pairs. The only three in oxides (Ga₂O₃ and ZnO) were all about 0.4 eV too shallow (34 to 71% of their depth). HSE06's gaps of GaN and AlN are 8% too narrow, and the other hybrids' 5 to 16% too wide. Oxides' gaps may be further off.", "relaxation_energies": "Missed. 20 were too large by 0.17 eV on average (53% of the measured mean), as an offset and not a factor, and the other hybrids' were larger still. In GaN about 0.07 eV of that comes from how the measured ones are defined. Changes within a host were good to 28%, and those over 0.1 eV had the right sign in 96% of pairs. Ten phonon energies were 37% too low, largely as they leave out the ions beyond the cell.", "light": "Missed. All 16 energies were too low, by 0.45 eV on average (17%; DD-r²SCAN's missed by 12% and HISS's by 11%) and by up to 1.3 in ZnO, though changes over 0.2 eV within a host all had the right sign. Ten widths in GaN were within 11% on average, but their order was unreliable.", "cross_sections": "Missed badly. 30 of 44 got a value. The 16 that release under three times their relaxation energy were off by a median factor of 10, and by up to 10⁵. The other 14 were off by a median factor of about 6,000, and by up to 10¹⁰ or more, nearly all too low, as were all 7 at attractive centres.", "barriers": "Missed. The cross-sections' own had a value for only 11, which missed by 0.02 eV on average, or as much as their size. Of the 16 classical barriers on the curves, 8 were under 0.1 eV, and the rest were 0.12 to 2.3 eV. So a high barrier or a small cross-section here doesn't show that the real capture is slow."}, "known_error": "A random sample, of 69 levels of 25 defects, was repeated in HSE06 in a cell about twice as large, at one k-point. In gaps over 2 eV the levels moved by 0.3% of the gap on average, the relaxation energies by 1.5% of their mean and the barriers by 5% of theirs. In narrower gaps those were 1.3%, 7% and 27%, the last mostly in a few cases. Cross-sections typically moved under twofold, but at worst by over 10⁵ (in Ge). By the later, fuller set of those repeats, about one in nine distances between the minima, and one in seven Huang–Rhys factors, moved by 10% or more. Searching 26 crossings in all coordinates changed their barriers by about 20% of their mean, and lowered 5 by over 0.1 eV. In a small cell, VASP's HSE06 repeated 172 sums of the two relaxation energies to 0.3% of their mean in the wider gaps, and to 0.5% in the narrower. In one more it ended in another electronic state, and was 55% higher. A barrier that rests on an extended curve is rough. Searching 61 defects again, with three times the random moves, found a lower state at 7 of their 183 stable charges (4%).", "definitions": "Q is the mass-weighted distance along the straight line from the higher charge's minimum (x = 0) to the lower's (x = 1). A charge's relaxation energy is its energy at the other's structure above its own minimum. Its phonon energy is from the cell's curvature along Q about that minimum, and its Huang–Rhys factor counts the phonons in its relaxation. A barrier on the curves is the least classical energy at which the two states meet, with the carrier at its band's edge. Tunnelling or a crossing off the line can make a real activation energy far lower, and a repulsive centre's field adds to it. Marcus's is (released − λ)²/4λ, for the mean relaxation energy λ, where the two are within twofold. A capture is inverted if it releases more than the final charge's relaxation energy. Light's energies are vertical ones, between the level and that band's edge. They're given where they lie in the gap and both charges keep the carrier on the defect, and don't show that it glows. A width is at half height, for a Gaussian. It takes one vibration along the line for all those in the cell, and so is narrower than they would give wherever soft and stiff ones both take part. A cross-section is for direct capture by many phonons alone, into one final structure, and is the coefficient over √(3kT/m), with the density-of-states mass. It leaves out capture through excited or hydrogen-like states, other vibrations, Auger capture and light, so a real one can be far larger. The carrier is taken to be in its band, though many oxides trap holes by themselves. A host's atom between the sites, with an empty site beside it, has sometimes just swung aside by about 1 Å, with its bonds whole. A small v is a vacancy.", "notes_with_values_in_HSE06_unless_they_name_another_method": ["Some of these results are doubtful; see the notes after them."], "band_gap_eV": {"HSE06": 7.82, "DD-r²SCAN": 10.58, "HISS": 8.97, "r²SCAN": 6.61}, "level_above_valence_band_eV": {"HSE06": 5.19, "DD-r²SCAN": 7.1, "HISS": 5.96, "r²SCAN": 4.32}, "distance_between_the_minima_u½Å": {"HSE06": 3.65, "DD-r²SCAN": 4.02, "HISS": 3.86, "r²SCAN": 3.61}, "longest_move_of_an_atom_Å": {"HSE06": 0.28, "DD-r²SCAN": 0.28, "HISS": 0.29, "r²SCAN": 0.27}, "part_of_each_relaxation_energy_from_ions_beyond_the_cell_eV": 0.33, "states": [{"charge": -1, "net_spin_μB": 1, "structure_in_HSE06": "One O lies between the sites, with 1 Si at 1.60 Å and 1 As at 1.81 Å. One As lies on a 4-fold site of Si, with 4 O at 1.74 to 1.85 Å. One F lies between the sites, with 1 Si at 1.77 Å. A 2-fold site of O is empty, 1.10 Å from the O, 1.47 Å from the As and 1.67 Å from the F.", "relaxation_energy_eV": {"HSE06": 1.58, "DD-r²SCAN": 1.76, "HISS": 1.74, "r²SCAN": 1.49}, "phonon_energy_meV": {"HSE06": 30, "DD-r²SCAN": 30, "HISS": 30, "r²SCAN": 29}, "Huang_Rhys_factor": {"HSE06": 45.0, "DD-r²SCAN": 51.0, "HISS": 49.0, "r²SCAN": 43.0}}, {"charge": -2, "net_spin_μB": 0, "structure_in_HSE06": "One O lies between the sites, with 1 Si at 1.57 Å and 1 As at 1.92 Å. One O lies between the sites, with 2 Si at 1.59 to 1.62 Å. One As lies 0.34 Å from a 4-fold site of Si, with 4 O at 1.81 to 2.08 Å. One F lies between the sites, with 1 Si at 1.71 Å. A 2-fold site of O is empty, 1.58 Å from the O, 1.02 Å from the O and 3.43 Å from the As. A 2-fold site of O is empty, 1.26 Å from the O, 3.37 Å from the O and 1.43 Å from the As. The two empty sites are 2.62 Å apart.", "relaxation_energy_eV": {"HSE06": 1.8, "DD-r²SCAN": 2.02, "HISS": 1.99, "r²SCAN": 1.7}, "phonon_energy_meV": {"HSE06": 29, "DD-r²SCAN": 28, "HISS": 29, "r²SCAN": 29}, "Huang_Rhys_factor": {"HSE06": 53.0, "DD-r²SCAN": 62.0, "HISS": 60.0, "r²SCAN": 50.0}}], "electron_capture": {"reaction": "As_Si–F_i(-1) + e⁻ → As_Si–F_i(-2)", "centre": "repulsive", "energy_released_eV": {"HSE06": 2.63, "DD-r²SCAN": 3.48, "HISS": 3.01, "r²SCAN": 2.29}, "barrier_on_the_curves_eV": {"HSE06": 0.09, "r²SCAN": 0.05}, "Marcus's_barrier_eV": {"HSE06": 0.13, "DD-r²SCAN": 0.33, "HISS": 0.18, "r²SCAN": 0.08}, "emitted_light_eV": {"HSE06": 0.84, "DD-r²SCAN": 1.46, "HISS": 1.02, "r²SCAN": 0.59}, "its_width_at_0_K_eV": {"DD-r²SCAN": 0.72, "HISS": 0.73}, "absorbed_light_that_frees_the_carrier_eV": {"HSE06": 4.22, "DD-r²SCAN": 5.24, "HISS": 4.75, "r²SCAN": 3.78}, "doubts_on_the_cross_section": "A point charge overstates the repulsion of so heavy or weakly screened a carrier.", "direct_multiphonon_cross_section_at_300_K_cm²": {"HSE06": 6.2e-20, "DD-r²SCAN": 1.3e-21, "HISS": 2.9e-20, "r²SCAN": 1.9e-19}, "its_range_among_the_hybrids_in_decades": 1.7, "in_HSE06": {"coupling_eV_per_u½Å": 0.033, "coupling_taken_at": "As_Si–F_i(-2)", "Sommerfeld_factor_at_300_K": 3.5e-05, "coefficient_at_300_K_cm³_per_s": 1e-12, "cross_section_cm²": {"150 K": 1.5e-21, "450 K": 4.1e-19}, "its_activation_energy_near_300_K_eV": 0.13}}, "hole_capture": {"reaction": "As_Si–F_i(-2) + h⁺ → As_Si–F_i(-1)", "centre": "attractive", "energy_released_eV": {"HSE06": 5.19, "DD-r²SCAN": 7.1, "HISS": 5.96, "r²SCAN": 4.32}, "barrier_rests_on_an_extended_curve_in": "HSE06, DD-r²SCAN, HISS and r²SCAN", "barrier_on_the_curves_eV": {"HSE06": "over 2.5", "DD-r²SCAN": "over 2.5", "HISS": "over 2.5"}, "Marcus's_barrier_eV": {"HSE06": 1.81, "DD-r²SCAN": "over 2.5", "HISS": 2.25, "r²SCAN": 1.16}, "emitted_light_eV": {"HSE06": 3.61, "DD-r²SCAN": 5.34, "HISS": 4.23, "r²SCAN": 2.83}, "its_width_at_0_K_eV": {"HSE06": 0.62, "DD-r²SCAN": 0.63, "HISS": 0.64, "r²SCAN": 0.61}, "absorbed_light_that_frees_the_carrier_eV": {"HSE06": 6.99, "DD-r²SCAN": 9.12, "HISS": 7.96, "r²SCAN": 6.02}, "doubts_on_the_cross_section": "In HSE06 the capture releases over three times its relaxation energy, where one vibration gives far too little, and other routes usually take over. An attractive centre often captures much faster through its hydrogen-like states.", "direct_multiphonon_cross_section_at_300_K_cm²": {"HSE06": "under 1e-24", "DD-r²SCAN": "under 1e-24", "HISS": "under 1e-24", "r²SCAN": "under 1e-24"}, "in_HSE06": {"coupling_eV_per_u½Å": 0.0073, "coupling_taken_at": "As_Si–F_i(-1)", "Sommerfeld_factor_at_300_K": 130.0}}, "agreement_between_methods": {"the_level_lies": {"in the gap's upper half": "HSE06, DD-r²SCAN, HISS and r²SCAN"}, "the_lower_barrier_on_the_curves_is": {"the electron's": "HSE06, DD-r²SCAN, HISS and r²SCAN"}, "the_electron's_capture_is": {"inverted": "HSE06, DD-r²SCAN, HISS and r²SCAN"}, "the_hole's_capture_is": {"inverted": "HSE06, DD-r²SCAN, HISS and r²SCAN"}, "range_of_λ_among_the_hybrids_as_percent_of_its_mean": 11}, "atoms_in_HSE06": {"orbital_that_takes_the_carrier": "By Löwdin's projections at x = 0.5 and one k-point, which can make like atoms differ, it has 41% on As1 (mostly s), 25% on O4 (mostly p) and 18% on O1 (mostly p), and 0% on the half of the atoms that is furthest from the defect.", "bonds_and_near_distances_that_change_most_Å_from_-1_to_-2": ["O4–As1 1.852 → 2.081", "O1–As1 1.806 → 1.921", "O2–As1 1.742 → 1.808", "O3–As1 1.761 → 1.824", "Si2–F1 1.772 → 1.714", "Si3–O4 1.631 → 1.584"], "columns": "atom | place at x = 0, in Å from the defect's middle | move to x = 1, in Å | moments at x = 0 and 1, in μB | Bader charges likewise", "nearest_atoms": ["O1 | 0.83 0.76 -0.51 | 0.13 0.09 -0.06 | 0.19 0.00 | -1.42 -1.53", "As1 | 0.16 -0.89 -0.78 | 0.11 -0.04 0.11 | 0.39 0.00 | 2.43 1.98", "F1 | -1.18 -0.08 1.10 | -0.08 0.09 0.06 | 0.03 0.00 | -0.87 -0.89", "Si1 | 1.35 1.54 0.79 | 0.04 0.06 -0.04 | 0.01 0.00 | 3.34 3.33", "O2 | -0.89 -0.30 -2.04 | 0.06 0.01 0.08 | 0.02 0.00 | -1.47 -1.49", "O3 | 1.45 -1.46 -1.84 | 0.05 0.00 -0.07 | 0.06 0.00 | -1.47 -1.51", "Si2 | -2.25 -0.59 2.42 | -0.03 -0.01 -0.03 | 0.00 0.00 | 3.36 3.36", "O4 | -0.74 -2.50 -0.54 | -0.18 -0.15 -0.14 | 0.23 0.00 | -1.40 -1.55", "O5 | 2.57 2.38 0.17 | 0.03 0.18 0.12 | 0.01 0.00 | -1.67 -1.68", "Si3 | -1.46 -2.98 0.84 | -0.04 -0.03 -0.10 | 0.01 0.00 | 3.33 3.31", "O6 | 2.65 4.89 -0.01 | 0.09 0.12 -0.15 | 0.00 0.00 | -1.67 -1.68"]}, "curves_in_HSE06": {"columns": "x | Q in u½Å | the cell's energy in eV above its own minimum, of As_Si–F_i(-1) | of As_Si–F_i(-2). Brackets mark a point that the curve leaves out, as one charge's electrons are changing their state there or before it, and a dash one that wasn't obtained.", "points": ["-1.34 | -4.91 | 2.547 | (6.475)", "-0.97 | -3.56 | 1.388 | (5.171)", "-0.64 | -2.34 | 0.604 | 3.838", "-0.32 | -1.17 | 0.149 | 2.556", "0.00 | 0.00 | 0.000 | 1.465", "0.25 | 0.91 | 0.086 | 0.815", "0.50 | 1.83 | 0.334 | 0.357", "0.75 | 2.74 | 0.728 | 0.087", "1.00 | 3.65 | 1.251 | 0.000", "1.31 | 4.80 | 2.065 | 0.132", "1.67 | 6.11 | 3.176 | 0.588", "2.05 | 7.49 | (4.476) | 1.389", "2.46 | 8.97 | (5.920) | 2.592"]}, "host_crystal": {"primitive_cell_Å": ["4.9192 0.0000 0.0000", "-2.4596 4.2602 0.0000", "0.0000 0.0000 5.4160"], "supercell_matrix": [[-2, 1, 0], [-2, -3, 0], [2, 1, 2]], "nearest_image_Å": 13, "means_over_directions_in_r²SCAN": {"optical_permittivity": 2.4, "static_permittivity": 4.5, "mean_longitudinal_optical_phonon_meV": 124}, "masses_of_one_band_and_valley_in_HSE06": {"electron": {"density_of_states": 0.49, "harmonic_mean": 0.49}, "hole": {"density_of_states": 4.2, "harmonic_mean": 3.0}}}, "notes_on_the_results": {"notes_with_values_in_HSE06_unless_they_name_another_method": ["This As_Si–F_i(-1) lies 0.21 eV above the lowest that was found at that charge, and so is metastable. The level between the two charges' lowest states is at 5.40 eV from the valence band's edge.", "As_Si–F_i(-1) is never the lowest charge (a negative U), by at least 0.15 eV: 0 and -2 are equal at 5.55 eV from the valence band's edge.", "In the search for starts this pair at -2 lay above its separated parts at every Fermi level, so there it isn't bound, and would last only while they can't move.", "A level that involves a strongly relaxed state can depend on the cell. "]}, "run_times": ["HSE06 relaxation and search for lower electronic states in our DFT code, 4 runs (145 atoms): 17 to 30 s each on one H100.", "HSE06 in our DFT code: both charges' relaxations, the points of both curves, and the searches for lower electronic states (145 atoms): 158 s on one H100.", "HSE06 relaxation of the perfect supercell, and band edges in the primitive cell, in our DFT code (144 atoms): 15 s on one H200.", "HSE06 electron–phonon couplings with the band edges in our DFT code (145 atoms): 103 s on one H100.", "DD-r²SCAN in our DFT code: both charges' relaxations, the points of both curves, and the searches for lower electronic states (145 atoms): 241 s on one H100.", "DD-r²SCAN relaxation of the perfect supercell, and band edges in the primitive cell, in our DFT code (144 atoms): 16 s on one H200.", "HISS in our DFT code: both charges' relaxations, the points of both curves, and the searches for lower electronic states (145 atoms): 262 s on one H100.", "HISS relaxation of the perfect supercell, and band edges in the primitive cell, in our DFT code (144 atoms): 24 s on one H200.", "r²SCAN in our DFT code: both charges' relaxations, the points of both curves, and the searches for lower electronic states (145 atoms): 554 s on 32 vCPUs (AMD EPYC 9755).", "r²SCAN relaxation of the perfect supercell, and band edges in the primitive cell, in our DFT code (144 atoms): 10 s on 32 vCPUs (AMD EPYC)."]}